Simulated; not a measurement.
{"formula": "FeScO3", "space_group": "R3c", "property": "magnetocrystalline anisotropy and orbital moments", "method": {"name": "r²SCAN with spin–orbit coupling, in the projected form, by second variation, without the spins' canting", "program": "dft", "known_error": "On insulators with first-row d³ or high-spin d⁵ ions in our tests, it missed the measured anisotropy by up to 0.35 meV per magnetic atom. On eight of those in the DFT code, second variation missed by up to 0.13 meV, which was half of that crystal's measured value, and gave the wrong sign for one with a tiny anisotropy. r²SCAN has no unique form for spins that can tilt. On 60 random magnets with small cells, in the DFT code but with older PAW data and coarser k-meshes, the spin–orbit part in its multicollinear form, which we trust less, differed from the projected form's by a median of 21%, and had the other sign for 6."}, "notes": ["In the calculated order, spins are opposed in all of the Fe–Fe pairs at 3.80 Å and in none at 5.20 Å. The real crystal's pattern can be another.", "The anisotropy is for 0 K, and includes the dipolar energy. We haven't tested the orbital moments against measurements.", "The remaining notes are on the crystal's structure and ground state.", "The measured crystal that matches it was made under high pressure, and may be only metastable at normal pressure.", "Another structure of this formula, one from the Materials Project in space group P6_3cm, lies 8 meV per atom below the crystal.", "A real form can lie above another if it is made at high pressure or temperature. DFT can also misrank two forms, as r²SCAN puts rutile above anatase, and hcp Co above bcc.", "In our tests on oxides, the gap in r²SCAN with a U missed measured ones by 0.5 eV on average, and was about as often too wide as too narrow.", "r²SCAN+U can choose the wrong magnetic order, or give one to a crystal that really has none."], "caution": "Some of these results are doubtful; see the notes after them.", "values": {"anisotropy_constant_MJ_per_m3": -0.035, "anisotropy_energy_meV_per_magnetic_atom": -0.012, "easy_plane_at_right_angles_to": "c", "direction_is_clear_of_the_known_error": false, "orbital_moments_μB": {"spins along c": {"Fe": 0.016}, "spins along a": {"Fe": 0.016}}}, "structure": {"cell": {"a": 5.202, "c": 13.935}, "sites": [["Fe", "6a", 0, 0, 0], ["Sc", "6a", 0, 0, 0.2113], ["O", "18b", 0.0194, 0.3104, 0.1036]], "relaxed_in": "r²SCAN+U (U = 2.5 eV on Fe)", "starting_structure": "a measured one from the Crystallography Open Database"}, "ground_state": {"method": "r²SCAN+U", "program": "dft", "energy_above_hull_meV_per_atom": 31, "magnetic_order": "antiferromagnetic"}, "notes_on_the_results": {"notes": ["Spin–orbit coupling is added to the collinear state by second variation. In r²SCAN the spin moments within atomic spheres are Fe ±3.78, O ±0.06 μB. This calculation leaves out the U, so its moments and gap differ from the ground state's. Without spin–orbit coupling, and on a rough k-mesh, the gap is about 2.1 eV.", "The spins come out lying in the plane at right angles to c. Along c they cost 0.0120 meV per magnetic atom more, so K = −0.0352 MJ/m³, to within about 0.0111 from the k-points and their smearing. K is less than semilocal functionals usually miss by in an insulator, so which direction is easier isn't settled.", "In meV per magnetic atom, the energy along a less that along c is made of +0.0032 from spin–orbit coupling in second variation and −0.0152 from the dipolar fields between the atoms (without a sample's shape). Half the change in each element's spin–orbit energy is Fe −0.0014, Sc −0.0045, O +0.0083. That splits what two elements cause together equally between them, and would add up to the first part if second order were exact.", "Orbital moments are means over a site's atoms, projected on orthogonalised (Löwdin) atomic orbitals, in second variation, and positive where parallel to the atom's spin.", "The dipolar part is summed over the spin density of the run without spin–orbit coupling. It leaves out each atom's field on itself, taking an atom to be all the points that lie nearest to it. With touching spheres as the atoms, it would be −0.0111 meV per magnetic atom, in place of −0.0152.", "In its projected form, r²SCAN sees the spin density only along the direction that is being tested, so a tilt of the spins away from that direction has no exchange field. Symmetry lets the spins cant when they lie along some of these directions. The projected form leaves out the energy of that canting, which can exceed the whole anisotropy, and reverse its sign. Second variation in the multicollinear form, which includes canting but can also give an ion a false anisotropy, above all one of spin ½, would make the whole energy along a less that along c −0.057 meV per magnetic atom, in place of −0.012.", "The finest k-mesh has 864 points, with a smearing of 0.05 eV. The directions are compared by their free energies at that smearing. The PAW data and the cutoff, of 594 eV, are the defaults of the DFT code."]}, "run_times": {"this_property": ["r²SCAN single point (10 atoms, 108 k-points, spin-polarised): 19 s on 4 vCPUs (Intel Xeon).", "NumPy and SciPy, dipolar sum over the spin density: 10 s on 4 vCPUs (Intel Xeon).", "r²SCAN single point with force-theorem magnetic anisotropy, continued from the converged state, 2 runs (10 atoms, 108 k-points, 864-point k-mesh for the non-self-consistent bands, spin-polarised): 3.1 to 3.4 min each on 4 vCPUs (Intel Xeon).", "Together these used 28 vCPU-minutes."]}}